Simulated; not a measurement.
{"formula": "SrAuSi3", "space_group": "I4mm", "property": "surface energy and work function", "of": {"face": "(1 0 0)", "termination": "SrAuSi3, with SrAuSi3 at 2.21 Å beneath it as cut"}, "method": {"name": "r²SCAN on a slab", "program": "dft", "known_error": "In our r²SCAN tests, work functions were 0.2 eV too low on average and up to 0.7 (37 faces of 16 crystals), and five elements' mean surface energies within 21% of measurement; compounds' are untested."}, "notes": ["The surface stress is rough: in our test on one face of a metal, it went from 0.8 to 1.9 N/m with the mesh and the thickness.", "The cut breaks 18.2 Sr–Si (3.27 to 3.38 Å), 9.1 Sr–Au (3.40 Å), 4.6 Au–Si (2.52 Å) and 4.6 Si–Si (2.53 Å) bonds per nm², for the two new faces together.", "The slab is bare and stoichiometric. A learned potential (PET-OMat) chose its cut and starting positions, from which r²SCAN relaxed it. A reconstruction may have been missed, and no other thickness was tried.", "The values leave out spin–orbit coupling."], "caution": "Some of these results are doubtful; see the notes after them.", "values": {"surface_energy_J_per_m2": 0.81, "work_function_eV": 3.64, "tensile_surface_stress_averaged_over_directions_N_per_m": 0.2, "outer_atoms_move_out_from_slab_middle_A": {"Sr": -0.06, "Si": {"least": -0.33, "greatest": 0.04}, "Au": -0.28}}, "structure": {"cell": {"a": 4.42, "c": 9.936}, "sites": [["Sr", "2a", 0, 0, 0], ["Au", "2a", 0, 0, 0.3656], ["Si", "2a", 0, 0, 0.6195], ["Si", "4b", 0, 0.5, 0.2431]], "relaxed_in": "r²SCAN", "starting_structure": "a calculated one from the Materials Project", "slab": {"atoms": 30, "thickness_A": 13.3, "surface_cell": {"a": 4.42, "b": 9.94, "gamma": 90.0}}}, "ground_state": {"method": "r²SCAN", "program": "dft", "energy_above_hull_meV_per_atom": 77, "magnetic_order": "none"}, "notes_on_the_results": {"notes": ["The final run, on a finer mesh than the relaxation's, leaves forces of up to 0.09 eV/Å, so the moves are rough."]}, "run_times": {"this_property": ["The learned potential PET-OMat, first guess at the structure, which DFT may not use (5 atoms): 13 s on 4 vCPUs (AMD EPYC).", "The learned potential PET-OMat, screening and relaxations of candidate slabs, 3 runs (at most 112 atoms): from 42 s (1 face) to 2.1 min (12 faces) on 16 vCPUs (AMD EPYC), summing to 3.7 min.", "r²SCAN relaxation in a fixed cell, 6 runs (cell with vacuum): from 13 s (15 atoms, 81 k-points, 4 steps) to 2.9 min (40 atoms, 35 k-points, 9 steps) on 16 vCPUs (AMD EPYC), summing to 8.9 min.", "r²SCAN single point, 7 runs: from 30 s (20 atoms, 169 k-points, cell with vacuum) to 2.7 min (40 atoms, 70 k-points, cell with vacuum) on 16 vCPUs (AMD EPYC), summing to 9.0 min.", "r²SCAN single point, 4 runs: from 32 s (15 atoms, 169 k-points, cell with vacuum) to 68 s (5 atoms, 2,873 k-points) on 4 vCPUs (AMD EPYC), summing to 3.3 min.", "Together these used 6.0 vCPU-hours.", "These runs were for 6 cuts of its faces together."]}}